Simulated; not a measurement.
{"formula": "CsNdNb2O7", "space_group": "P4/mmm", "property": "elastic stiffness", "method": {"name": "r²SCAN, from the stresses under strains of about 1% with the atoms relaxed, at 0 K", "program": "our DFT code", "known_error": "In our tests of r²SCAN on semiconductors and insulators without moments, the bulk modulus was typically 6% from the measured one (167 crystals), and the shear modulus 4%, mostly too high (57)."}, "notes": ["The constants are the independent ones, in Voigt's notation, with x along a and y in the plane of a and b.", "The first three moduli are a polycrystal's, as Hill's means of Reuss's and Voigt's bounds, and they give the sound speeds and the Debye temperature. The hydrostatic bulk modulus is a single crystal's, in the limit of zero pressure. The minimum conductivity is Cahill's estimate of what vibrations alone would carry in the same solid fully disordered, at high temperature, and isn't the crystal's.", "An elastically stable crystal can still have unstable vibrations.", "With 4f held in the core, any softening from those electrons' order or their response to a strain is left out. In our tests on 19 such crystals of trivalent lanthanides, eight of them elements, the bulk modulus was typically 4% from the measured one.", "The remaining notes are on the crystal's structure and ground state.", "Nd is calculated as trivalent, with its 4f electrons held in the core, so their moment and levels are left out. Its PAW file is pslibrary's, regenerated with an added f projector that was set by agreement with VASP.", "The gap in r²SCAN is typically 20 to 30% too narrow, by our tests."], "caution": "Some of these results are doubtful; see the notes after them.", "structure": {"cell": {"a": 3.888, "c": 11.32}, "sites": [["Cs", "1a", 0, 0, 0], ["Nd", "1b", 0, 0, 0.5], ["Nb", "2h", 0.5, 0.5, 0.3025], ["O", "1d", 0.5, 0.5, 0.5], ["O", "2h", 0.5, 0.5, 0.1456], ["O", "4i", 0, 0.5, 0.3408]], "relaxed_in": "r²SCAN", "starting_structure": "a calculated one from the Open Quantum Materials Database"}, "values": {"bulk_modulus_GPa": 82.8, "shear_modulus_GPa": 46.9, "young_modulus_GPa": 118, "poisson_ratio": 0.26, "elastically_stable": true, "elastic_constants_GPa": {"C11": 242, "C12": 14.9, "C13": 47.4, "C33": 94.2, "C44": 26.9, "C66": 61.1}, "density_g_per_cm3": 5.58, "hydrostatic_bulk_modulus_GPa": 77.0, "bulk_modulus_bounds_GPa": [77.0, 88.6], "shear_modulus_bounds_GPa": [39.6, 54.2], "universal_anisotropy_index": 2.0, "bulk_over_shear_modulus": 1.77, "young_moduli_along_x_y_z_GPa": [218, 218, 76.7], "linear_compressibilities_along_x_y_z_per_TPa": [2.38, 2.38, 8.22], "longitudinal_sound_speed_km_per_s": 5.1, "transverse_sound_speed_km_per_s": 2.9, "mean_sound_speed_km_per_s": 3.22, "debye_temperature_K": 384, "minimum_lattice_thermal_conductivity_W_per_m_K": 0.97}, "ground_state": {"method": "r²SCAN", "program": "our DFT code", "energy_above_hull_meV_per_atom": 42, "magnetic_order_without_4f_moments": "none"}, "notes_on_the_results": {"notes": ["The crystal is so anisotropic that its polycrystal's shear modulus, and what follows from that, is only a rough guide.", "The remaining notes are on the crystal's structure and ground state.", "Another structure of this formula, a measured one (COD 1532290) in space group Pmc2_1, lies 29 meV per atom below the crystal."]}, "run_times": {"this_property": ["Our DFT code, r²SCAN relaxation in a fixed cell for the elastic constants, 3 runs (11 atoms, 128 k-points, 5 steps): 11 to 19 s each on 16 vCPUs (AMD EPYC), summing to 45 s.", "Our DFT code, r²SCAN relaxation in a fixed cell for the elastic constants, 2 runs (11 atoms, 128 k-points): 13 s (1 step) and 29 s (5 steps) on 4 vCPUs (AMD EPYC).", "Together these used 15 vCPU-minutes."]}}